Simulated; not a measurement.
{"formula": "ScMn3P2", "space_group": "C2/m", "property": "Bader charges", "method": {"name": "r²SCAN, with Bader's analysis of the density", "program": "our DFT code", "known_error": "In our tests on over 100 crystals, our DFT code's and VASP's mean charges of an element differed by 0.01 e in the median, and by about 0.3 e at most, in perchlorates, where our DFT code's match a calculation with all the electrons."}, "notes": ["Sites are numbered by element in the order of the structure's list, and are given only where an element's atoms differ by 0.05 e or more.", "A Bader charge is not an oxidation state: in a salt it's usually smaller, and in an alloy it also counts how the atoms share the space.", "Our own script averages the atoms' charges, and gives any maximum of the density on a bond between two like atoms of a non-metal or metalloid to those atoms.", "Electrons between the atoms, as in an electride, count as an atom's unless the density has a maximum there.", "The remaining notes are on the crystal's structure and ground state.", "r²SCAN can give a metal moments that are too large, or that the real one lacks, and can choose the wrong order."], "caution": "The crystal's structure or ground state is in some doubt; see the notes after the results.", "values": {"mean_charges_e": {"Sc": 1.6, "Mn": 0.39, "P": -1.38}, "charges_of_unlike_sites_e": {"Mn1": 0.31, "Mn2": 0.36, "Mn3": 0.38, "Mn4": 0.49, "Mn5": 0.36, "P1": -1.37, "P2": -1.29, "P3": -1.47}, "mean_basin_volumes_Å3": {"Sc": 10.9, "Mn": 11.6, "P": 18.3}}, "structure": {"cell": {"a": 15.442, "b": 3.542, "c": 9.365, "beta": 105.72}, "sites": [["Sc", "2a", 0, 0, 0], ["Sc", "4i", 0.1509, 0, 0.6986], ["Mn", "2d", 0, 0.5, 0.5], ["Mn", "4i", 0.0461, 0, 0.3454], ["Mn", "4i", 0.2157, 0, 0.4], ["Mn", "4i", 0.3232, 0, 0.0286], ["Mn", "4i", 0.3771, 0, 0.7856], ["P", "4i", 0.2057, 0, 0.1484], ["P", "4i", 0.3593, 0, 0.5266], ["P", "4i", 0.4596, 0, 0.2116]], "relaxed_in": "r²SCAN", "starting_structure": "a calculated one from the Alexandria database"}, "ground_state": {"method": "r²SCAN", "program": "our DFT code", "energy_above_hull_meV_per_atom": 83, "magnetic_order": "antiferromagnetic", "kind_of_order_is_decided_in_this_method": false}, "notes_on_the_results": {"notes": ["The remaining notes are on the crystal's structure and ground state.", "The magnetic order is undecided, since the lowest states are too close to rank with confidence.", "A non-collinear magnetic order, of which none was calculated, is likely to be lower."]}, "run_times": {"this_property": ["Our DFT code, r²SCAN single point with Bader charges (36 atoms, 216 k-points, spin-polarised): 3.3 min on 16 vCPUs (AMD EPYC)."]}}